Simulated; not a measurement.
{"formula": "IrAsSe", "space_group": "Pca2_1", "property": "effective masses", "method": {"name": "r²SCAN without spin–orbit coupling or phonons, as the bare bands' conductivity masses, averaged over each edge's carriers at 300 K", "program": "The DFT code and BoltzTraP2 26.3.1", "known_error": "In our tests against HSE06 with spin–orbit coupling, r²SCAN's mean masses were 8% off for the electrons of 12 semiconductors and 13% off for the holes of nine, which were mostly too light."}, "notes": ["A carrier's mass is the harmonic mean over directions.", "The distance to the next band is the least at one k-point, among the states within 0.1 eV of the edge.", "Spin–orbit coupling on its heavy atoms can change the masses markedly.", "Coordinates of k are in the reciprocal axes of the conventional cell.", "The remaining notes are on the crystal's structure and ground state.", "The gap in r²SCAN is typically 20 to 30% too narrow, by our tests."], "structure": {"cell": {"a": 5.971, "b": 5.987, "c": 5.964}, "sites": [["Ir", "4a", 0.006, 0.2434, 0], ["As", "4a", 0.12, 0.1269, 0.3774], ["Se", "4a", 0.1161, 0.6353, 0.113]], "relaxed_in": "r²SCAN", "starting_structure": "a calculated one from the Open Quantum Materials Database"}, "values": {"electron_mass_mₑ": 0.75, "electron_masses_by_direction_mₑ": {"along c": 0.68, "along a": 0.75, "along b": 0.81}, "electron_density_of_states_mass_mₑ": 0.72, "effective_density_of_conduction_states_at_300_K_per_cm3": 1.5e+19, "conduction_bottom_at": "Γ", "distance_to_the_next_conduction_band_eV": 0.56, "hole_mass_mₑ": 0.59, "hole_masses_by_direction_mₑ": {"along a": 0.55, "along c": 0.61, "along b": 0.64}, "hole_density_of_states_mass_mₑ": 2.4, "effective_density_of_valence_states_at_300_K_per_cm3": 9.3e+19, "valence_top_at": "near k = (0.4, 0.4, 0)", "distance_to_the_next_valence_band_eV": 0.0}, "ground_state": {"method": "r²SCAN", "program": "dft", "energy_above_hull_meV_per_atom": 0, "magnetic_order": "none"}, "run_times": {"this_property": ["r²SCAN single point with band energies, 2 runs (12 atoms, 54 k-points): 17 s (bands at 1 k-point) and 42 s (bands at 54 k-points) on 4 vCPUs (AMD EPYC).", "r²SCAN single point with band energies, 5 runs (12 atoms, 54 k-points): from 26 s (bands at 249 k-points) to 34 s (bands at 320 k-points) on 16 vCPUs (AMD EPYC), summing to 2.3 min.", "BoltzTraP2, band interpolation and Boltzmann transport (12 atoms, 8 bands, 795 irreducible k-points): 28 s on 4 vCPUs (AMD EPYC).", "Together these used 43 vCPU-minutes."]}}